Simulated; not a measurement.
{"material": "amorphous Zn₆₉Mg₁₇In₁₄ oxide", "family": "amorphous oxide semiconductors", "design": {"base": "Zn", "second": "In", "second_percent": 14, "third": "Mg", "third_percent": 17, "fourth": null, "fourth_percent": 0}, "nominal_atomic_percent": {"In": 6.76, "Mg": 8.21, "O": 51.69, "Zn": 33.33}, "method": "One cell of this glass, which learned potentials quenched from the melt and DFT then relaxed. One cell's values scatter about the glass's. Springs kept the hot anions from pairing. So fast a quench leaves more disorder than a real glass has, and the composition may really crystallise or unmix. VASP then calculated the cells in r²SCAN+rVV10 at one k-point, without spin. A cell counts as relaxed if no force is over 0.15 eV/Å. A learned potential proposes how the ions follow a strain or a field, and directions in which it slides are pinned. That can leave one cell's modulus a fifth too high. The moduli are Voigt's averages, an upper bound. Neighbours are counted within 1.32 times the cation's usual distance to its three nearest anions, and their means are over the cations. The mean bond length averages each kind of bond's median. The formation energy is from the elements' crystals and molecules, whose runs had their own cutoff and k-meshes, with no correction. The electrons' responses are plain r²SCAN's. ε∞ is from our DFT code, by perturbation theory on a 3×3×3 mesh, with the cells as VASP had relaxed them. The ions' part of κ is VASP's, with Born charges from a finite field at one k-point. The spectrum is VASP's, of independent electrons on a 3×3×3 mesh, with the empty bands raised by HSE06's shift. Tauc's line is fitted where α is 30,000 to 200,000 per cm, and no gap is given where it ends well below the cells' lowest transitions. The index is at 633 nm, from our DFT code's ε∞, with that spectrum's dispersion.", "check_against_measurements": {"summary": "Against measurements on dense films and bulk glasses of oxides and oxynitrides, this method's mean error, and its root-mean-square error in a change, were: density 1% low and 5% (45 cases); Young's modulus 18% low and 21% (29 cases); index 1% high and 3% (34 cases); dielectric constant κ 3% low and 37% (76 cases); Tauc gap 13% low and 23% (31 cases, and 1 with no value). Over amorphous materials of all sorts, they were 1% high and 2% for 50 bond lengths, and 1% high and 13% for 53 coordination numbers. No formation energy or thermal conductivity was compared. Those cases had ε∞ from VASP's finite field at one k-point, so the index and κ with our DFT code's ε∞ haven't been compared with measurements.", "properties": {"density": {"bar": "met", "least_change_taken_as_resolved": "12%"}, "Young's modulus": {"bar": "missed, with an error in a change of 21% (23% among films), against a bar of 11% and 64% for predicting no change", "least_change_taken_as_resolved": "26%"}, "refractive index": {"bar": "missed, with an error in a change of 4.1% among films, against a bar of 3.5% and 19% for predicting no change", "least_change_taken_as_resolved": "7%"}, "dielectric constant κ": {"bar": "missed, with an error in a change of 37% (45% among films), against a bar of 15% and 90% for predicting no change", "least_change_taken_as_resolved": "57%"}, "mean bond length": {"bar": "missed, with an error in a change of 2.7% among films, against a bar of 2% and 22% for predicting no change", "least_change_taken_as_resolved": "4%"}, "mean coordination number": {"bar": "missed, with an error in a change of 13% (15% among films), against a bar of 10% and 69% for predicting no change", "least_change_taken_as_resolved": "17%"}}}, "atoms_in_the_cell": {"In": 6, "Mg": 8, "O": 50, "Zn": 33}, "density_g_per_cm3": 5.204, "youngs_modulus_gpa": 95.667, "mean_coordination": 4.191, "mean_bond_length_angstrom": 2.012, "formation_energy_ev_per_atom": -1.762, "static_dielectric_constant": 10.877, "refractive_index": 2.082, "bulk_modulus_gpa": 97.7, "shear_modulus_gpa": 35.782, "electronic_dielectric_constant": 4.043, "hse06_gap_between_levels_at_gamma_ev": 2.228, "failures": [], "structure_from_the_learned_potential": {"cubic_cell_side_angstrom": 10.729, "positions_angstrom": {"In": [[9.12, 1.814, 3.094], [10.322, 0.728, 9.575], [9.806, 4.31, 5.607], [7.094, 4.233, 7.557], [4.298, 10.577, 1.82], [3.437, 4.384, 1.354]], "Mg": [[9.359, 7.547, 6.55], [4.961, 1.422, 6.71], [3.213, 0.153, 4.811], [10.665, 4.248, 0.556], [2.36, 5.159, 8.915], [9.0, 5.492, 2.891], [7.462, 0.141, 0.802], [7.232, 8.272, 2.186]], "O": [[9.99, 2.444, 6.443], [4.642, 1.713, 0.864], [7.241, 6.477, 2.936], [6.382, 4.986, 5.595], [10.696, 0.781, 2.406], [4.192, 1.142, 8.517], [0.703, 5.584, 10.079], [6.416, 0.11, 9.965], [8.217, 0.622, 4.579], [5.233, 10.6, 5.504], [1.574, 3.349, 8.21], [9.106, 8.678, 2.847], [10.422, 8.844, 5.446], [3.06, 6.521, 1.291], [8.851, 7.639, 8.687], [0.656, 9.735, 8.793], [3.673, 9.23, 3.388], [7.818, 1.944, 1.438], [6.362, 7.492, 0.391], [0.483, 6.98, 7.293], [3.438, 2.037, 5.659], [0.163, 6.048, 2.481], [5.547, 4.482, 1.088], [0.672, 8.623, 0.595], [1.58, 0.996, 10.545], [3.525, 6.759, 9.211], [6.114, 5.823, 8.509], [5.969, 8.861, 8.19], [3.485, 3.917, 10.024], [9.946, 2.764, 10.023], [6.756, 2.39, 6.553], [2.539, 9.732, 6.211], [4.789, 7.294, 5.775], [1.101, 4.37, 5.215], [7.641, 8.296, 5.703], [9.149, 10.167, 0.085], [9.135, 4.785, 7.672], [6.703, 3.274, 9.435], [8.732, 4.821, 0.97], [3.579, 4.55, 3.556], [1.465, 3.623, 1.741], [3.275, 5.163, 6.798], [8.682, 3.673, 3.878], [2.986, 1.1, 3.012], [8.949, 0.258, 7.98], [9.315, 6.208, 4.918], [1.957, 7.017, 4.353], [3.782, 9.421, 0.072], [6.388, 10.081, 2.286], [5.779, 2.232, 3.637]], "Zn": [[4.44, 5.362, 5.167], [6.026, 2.711, 1.788], [6.33, 0.33, 4.012], [10.043, 8.648, 9.808], [6.862, 3.325, 4.733], [7.493, 10.061, 8.587], [10.181, 6.121, 8.737], [3.048, 7.593, 2.803], [8.165, 3.238, 10.694], [6.974, 5.751, 1.145], [5.894, 8.938, 6.202], [5.491, 1.82, 9.842], [1.655, 6.092, 6.116], [4.736, 10.058, 9.186], [5.255, 4.671, 9.823], [1.585, 1.63, 1.735], [3.214, 8.282, 5.289], [4.357, 7.48, 0.023], [1.081, 6.781, 0.865], [6.985, 7.428, 9.245], [10.689, 7.521, 3.959], [4.5, 6.695, 7.616], [3.839, 2.646, 3.864], [8.462, 1.307, 6.461], [2.686, 2.161, 9.371], [1.512, 4.917, 3.413], [0.913, 9.151, 6.951], [1.958, 9.745, 10.267], [10.388, 3.209, 8.174], [8.829, 9.51, 4.616], [10.256, 9.745, 1.754], [7.225, 6.601, 4.854], [2.287, 3.31, 6.426]]}}, "structure_relaxed_by_dft": {"cubic_cell_side_angstrom": 10.702, "positions_angstrom": {"In": [[9.117, 1.823, 3.085], [10.299, 0.719, 9.558], [9.786, 4.307, 5.591], [7.068, 4.212, 7.533], [4.281, 10.558, 1.818], [3.434, 4.352, 1.345]], "Mg": [[9.341, 7.541, 6.538], [4.952, 1.413, 6.702], [3.193, 0.163, 4.814], [10.637, 4.221, 0.552], [2.353, 5.165, 8.878], [8.976, 5.494, 2.893], [7.447, 0.132, 0.798], [7.209, 8.248, 2.182]], "O": [[9.958, 2.437, 6.415], [4.599, 1.722, 0.866], [7.218, 6.464, 2.943], [6.369, 4.963, 5.585], [10.682, 0.775, 2.414], [4.168, 1.134, 8.495], [0.701, 5.553, 10.051], [6.396, 0.102, 9.937], [8.201, 0.63, 4.557], [5.21, 10.582, 5.484], [1.556, 3.361, 8.193], [9.084, 8.634, 2.843], [10.406, 8.834, 5.436], [3.06, 6.479, 1.275], [8.827, 7.616, 8.663], [0.653, 9.702, 8.778], [3.645, 9.207, 3.373], [7.805, 1.929, 1.436], [6.351, 7.473, 0.396], [0.481, 6.961, 7.279], [3.433, 2.031, 5.655], [0.159, 6.034, 2.476], [5.533, 4.464, 1.081], [0.683, 8.595, 0.608], [1.576, 0.989, 10.517], [3.491, 6.785, 9.166], [6.09, 5.807, 8.474], [5.936, 8.822, 8.166], [3.474, 3.924, 9.982], [9.916, 2.749, 9.999], [6.73, 2.372, 6.538], [2.558, 9.704, 6.223], [4.796, 7.27, 5.727], [1.104, 4.359, 5.198], [7.631, 8.291, 5.705], [9.126, 10.131, 0.09], [9.097, 4.775, 7.646], [6.679, 3.261, 9.404], [8.719, 4.811, 0.973], [3.571, 4.545, 3.537], [1.462, 3.612, 1.729], [3.271, 5.156, 6.79], [8.667, 3.674, 3.858], [2.974, 1.095, 3.021], [8.929, 0.255, 7.966], [9.288, 6.201, 4.914], [1.946, 7.016, 4.336], [3.776, 9.394, 0.086], [6.367, 10.05, 2.276], [5.758, 2.227, 3.622]], "Zn": [[4.432, 5.337, 5.149], [6.02, 2.699, 1.778], [6.32, 0.332, 3.998], [10.016, 8.607, 9.799], [6.855, 3.306, 4.716], [7.47, 10.019, 8.562], [10.153, 6.09, 8.716], [3.028, 7.572, 2.77], [8.134, 3.234, 10.665], [6.954, 5.732, 1.158], [5.876, 8.926, 6.177], [5.467, 1.811, 9.822], [1.661, 6.089, 6.092], [4.712, 10.023, 9.157], [5.245, 4.664, 9.79], [1.594, 1.617, 1.729], [3.219, 8.268, 5.256], [4.348, 7.458, 0.015], [1.079, 6.749, 0.856], [6.967, 7.399, 9.22], [10.657, 7.511, 3.946], [4.496, 6.705, 7.582], [3.822, 2.648, 3.86], [8.435, 1.287, 6.444], [2.669, 2.163, 9.347], [1.512, 4.912, 3.398], [0.919, 9.125, 6.944], [1.964, 9.705, 10.231], [10.346, 3.198, 8.151], [8.816, 9.499, 4.605], [10.243, 9.713, 1.762], [7.191, 6.595, 4.864], [2.274, 3.296, 6.414]]}}, "run_times": ["r²SCAN response to a field in our DFT code, 4 runs (97 to 102 atoms): 24 to 31 s each on one H100."]}